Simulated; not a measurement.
{"material": "amorphous ZrO₂", "defect": "interstitial Au", "method": "These results are calculated by density functional theory, in the hybrid HSE06 unless a key names another functional. The film is modelled by 6 periodic cells, with no surface, which were chosen from 12 for a low energy and a wide gap. First the learned potential PET-MAD-S 1.6 quenched them from the melt at about 70 K/ps, with springs to keep hot anions from pairing. r²SCAN then aged each by keeping whichever of over 100 local disturbances lowered it, and r²SCAN+rVV10 relaxed it to zero stress. Plain r²SCAN then relaxed its atoms once more. Each site is a random hollow of a cell. The film only relaxes about the defect, and isn't melted or annealed with it, so an impurity that was there during growth may be bonded otherwise. The search can move the defect by a bond or more, and to another place at each charge. Our plane-wave PAW DFT code relaxed each charge at fixed volume and spin, first in r²SCAN (500 eV) from distorted starts and from the neighbouring charges' structures, and then in HSE06 (450 eV) from the best of those, at Γ. Spin–orbit coupling and zero-point motion are left out. Charged cells have Kumagai and Oba's correction, and vertical levels that of Gake et al., both in our own code, with the film's dielectric constants from perturbation theory in r²SCAN, at Γ in one to three of its cells.", "known_error": "In our tests, mostly on vacancies, H and main-group guests in oxides and nitrides, a site's thermodynamic level in HSE06 moved by 0.05 eV in VASP at the same structures (root mean square), by 0.2 in a cell four times as large, and by 0.2 with 60% more starts, which moved a mean of six sites by 0.1. Most hardly moved, and a few by 1 eV or more. Those starts moved HSE06's vertical levels by 0.4 eV, and formation energies in both HSE06 and r²SCAN by 0.2, apart from two sites in Si₃N₄. Where we compared them, HSE06's gaps of such cells lay from about 1.5 eV under measured ones (SiO₂ and AlN) to about 1 over (Nb₂O₅), so whether a level near an edge is in a real film's gap isn't settled.", "check_against_measurements": "In HSE06, eleven vertical levels in amorphous oxides were 0.9 eV from measured absorption, photoemission and detrapping energies (root mean square), which misses our bar of 0.6, though an absorption also has the attraction that these leave out. The error in a change was 1.2 eV, against 2.1 for predicting none. HSE06's thermodynamic levels in two silicate glasses failed against redox potentials in melts: under 80% of pairs were in order, and changes were worse than predicting none. A melt compensates each charge and these cells don't, and the errors follow the defect's charge, by about 1 eV for each unit.", "definitions": "A level is the Fermi level at which two relaxed charges are equal in energy, whatever barrier lies between them. A vertical level keeps the atoms of its first charge, and has no attraction between electron and hole. Each method's edges are its own highest filled and lowest empty levels of the same cell with nothing added. They can be tail states, and they and the film's own traps can lie on the miscoordinated atoms that a fast quench leaves. U is the level at which a charge gains an electron less that at which it loses one. It is given only at sites where every carrier is on or beside the defect, and the spin on the Au changes in both steps with no bond between anions made or broken, so its mean needn't be the difference of the mean levels. A carrier counts as spread if under about half of it lies in a sphere of 15 atoms' volume. So small a cell can't hold a shallow, hydrogen-like state. A state with no unpaired electron is spin-restricted. Each method has its own state of each charge, which is the lowest that it found, except that one with a spread carrier has to be 0.7 eV lower to count, and one with a carrier trapped elsewhere 0.5 eV. Charges that weren't tried can be lower, as the film itself can trap further carriers. A bond is any contact within 0.45 Å of the covalent radii's sum that no third atom bridges at over 80°. Formation energies have the Fermi level at the method's own valence edge, and exchange atoms with fcc Au. They leave out what the glass itself gained, where undoing the defect shows a gain. If the Au held all the change, its formal valence would be the charge. An atom's spin or share is that in its Voronoi cell.", "charges_tried": ["+3", "+2", "+1", "0", "−1"], "site": "1 of 6", "place_angstrom": [8.43, 10.14, 8.23], "the_host_cells_atoms_by_number_of_bonds_in_r2scan": {"O": {"2": 1, "3": 48, "4": 23}, "Zr": {"5": 1, "6": 12, "7": 23}}, "structure_before_relaxing_made_from_the_r2scan_host": {"lattice_angstrom": [[10.781, -0.243, 0.271], [-0.239, 11.402, 0.036], [0.272, 0.034, 10.858]], "positions_angstrom": {"O1": [11.08, 0.84, 10.55], "O2": [0.97, 1.37, 7.25], "O3": [10.12, 6.13, 8.56], "O4": [5.57, 4.63, 1.1], "O5": [1.54, 9.35, 1.35], "O6": [9.0, 8.12, 9.72], "O7": [5.75, 11.24, 7.45], "O8": [2.54, 5.81, 5.42], "O9": [9.94, 6.13, 0.72], "O10": [10.01, 3.56, 1.99], "O11": [0.52, 10.02, 9.43], "O12": [8.1, 4.27, 5.64], "O13": [11.04, 8.69, 3.85], "O14": [5.45, 4.95, 3.89], "O15": [10.36, 9.97, 7.36], "O16": [4.99, 7.62, 0.93], "O17": [-0.52, 7.84, 6.15], "O18": [5.62, 1.86, 1.36], "O19": [8.41, 4.07, 10.84], "O20": [6.07, 11.73, 3.92], "O21": [2.15, 5.17, 8.2], "O22": [10.06, 2.67, 4.63], "O23": [7.68, 6.67, 6.72], "O24": [0.89, 3.88, 10.21], "O25": [4.41, 1.62, 6.08], "O26": [2.54, 5.73, 0.32], "O27": [3.29, 10.88, 4.7], "O28": [9.12, -0.2, 4.6], "O29": [1.23, 0.35, 2.14], "O30": [2.76, -0.11, 10.47], "O31": [3.28, 3.02, 0.6], "O32": [5.83, 7.79, 3.59], "O33": [5.27, 1.02, 9.83], "O34": [-0.43, 5.56, 4.37], "O35": [0.93, 6.89, 2.11], "O36": [8.14, 5.87, 2.97], "O37": [4.39, 6.22, 8.71], "O38": [1.71, 8.08, 8.19], "O39": [9.53, 9.22, 1.45], "O40": [6.79, 6.54, 9.44], "O41": [3.18, 8.34, 5.77], "O42": [7.19, 1.91, 5.92], "O43": [7.02, 2.24, 8.62], "O44": [8.09, 4.61, 8.17], "O45": [1.83, 4.36, 2.76], "O46": [7.95, 9.43, 6.35], "O47": [5.34, 3.95, 9.29], "O48": [3.11, 2.7, 8.68], "O49": [8.62, 0.52, 7.54], "O50": [9.14, 12.41, 2.06], "O51": [3.34, 8.42, 10.37], "O52": [5.46, 3.86, 6.73], "O53": [7.6, 7.27, 0.99], "O54": [1.35, 13.51, 4.16], "O55": [4.26, 8.84, 8.1], "O56": [7.71, 1.47, 0.09], "O57": [8.6, 8.17, 4.15], "O58": [2.2, 3.26, 6.22], "O59": [4.01, -0.4, 2.04], "O60": [6.9, -1.09, 1.78], "O61": [2.76, 11.06, 7.49], "O62": [4.19, 2.66, 3.62], "O63": [8.66, 10.75, 9.94], "O64": [9.89, 2.33, 8.91], "O65": [3.8, 6.16, 2.57], "O66": [6.35, 9.64, 9.93], "O67": [5.17, 6.74, 6.21], "O68": [7.3, 2.79, 3.3], "O69": [0.91, -0.24, 4.74], "O70": [3.38, 8.62, 3.16], "O71": [10.54, 3.9, 6.92], "O72": [5.75, 9.67, 5.21], "Zr73": [6.19, 6.28, 2.16], "Zr74": [4.95, 2.17, 7.93], "Zr75": [7.76, 9.18, 0.33], "Zr76": [7.16, 0.15, 9.12], "Zr77": [3.02, 6.83, 7.28], "Zr78": [8.75, 6.02, 10.06], "Zr79": [9.77, 7.43, 2.54], "Zr80": [0.27, 10.77, 0.55], "Zr81": [10.62, 0.96, 3.77], "Zr82": [2.57, 9.82, 9.11], "Zr83": [2.13, -1.22, 3.24], "Zr84": [5.73, 3.05, 4.8], "Zr85": [5.13, 9.99, 3.16], "Zr86": [10.4, 0.12, 8.64], "Zr87": [6.22, 5.5, 7.68], "Zr88": [3.86, 4.08, 2.33], "Zr89": [1.07, 3.33, 8.03], "Zr90": [9.64, 2.4, 0.26], "Zr91": [5.27, 7.92, 9.79], "Zr92": [7.38, -0.11, 5.74], "Zr93": [3.96, 6.89, 4.46], "Zr94": [7.01, 7.96, 5.35], "Zr95": [8.51, 2.8, 7.26], "Zr96": [2.76, 7.63, 1.37], "Zr97": [10.51, 8.19, 8.39], "Zr98": [3.4, 4.5, 9.7], "Zr99": [1.14, 4.1, 4.72], "Zr100": [0.68, 5.1, 1.08], "Zr101": [4.07, 1.07, 11.47], "Zr102": [4.12, 10.05, 6.43], "Zr103": [8.82, 4.11, 3.72], "Zr104": [6.63, 3.13, 10.69], "Zr105": [2.4, 1.22, 5.74], "Zr106": [7.3, 1.0, 2.21], "Zr107": [9.49, 5.68, 6.56], "Zr108": [9.9, 9.42, 5.4], "Au109": [8.43, 10.14, 8.23]}}, "gap_in_hse06_ev": 5.28, "gap_in_r2scan_ev": 4.11, "levels": [{"charges": "+3/+2", "above_valence_edge_in_hse06_ev": 1.53, "below_conduction_edge_in_hse06_ev": 3.75, "above_valence_edge_in_r2scan_ev": 0.82}, {"charges": "+2/+1", "above_valence_edge_in_hse06_ev": 1.25, "below_conduction_edge_in_hse06_ev": 4.03, "above_valence_edge_in_r2scan_ev": 0.46}, {"charges": "+1/0", "above_valence_edge_in_hse06_ev": 3.83, "below_conduction_edge_in_hse06_ev": 1.45, "above_valence_edge_in_r2scan_ev": 2.93}, {"charges": "0/−1", "above_valence_edge_in_hse06_ev": 3.12, "below_conduction_edge_in_hse06_ev": 2.16, "above_valence_edge_in_r2scan_ev": 2.31}, {"charges": "+3/+1", "above_valence_edge_in_hse06_ev": 1.39, "below_conduction_edge_in_hse06_ev": 3.89, "above_valence_edge_in_r2scan_ev": 0.64}, {"charges": "+1/−1", "above_valence_edge_in_hse06_ev": 3.47, "below_conduction_edge_in_hse06_ev": 1.81, "above_valence_edge_in_r2scan_ev": 2.62}], "vertical_levels": [{"from_charge": "+3", "to_charge": "+2", "above_valence_edge_in_hse06_ev": 3.02, "below_conduction_edge_in_hse06_ev": 2.26}, {"from_charge": "+2", "to_charge": "+3", "above_valence_edge_in_hse06_ev": 0.09, "below_conduction_edge_in_hse06_ev": 5.19}, {"from_charge": "+2", "to_charge": "+1", "above_valence_edge_in_hse06_ev": 2.76, "below_conduction_edge_in_hse06_ev": 2.52}, {"from_charge": "+1", "to_charge": "+2", "above_valence_edge_in_hse06_ev": 0.0, "below_conduction_edge_in_hse06_ev": 5.28, "notes_on_hse06": ["Here it lies within the valence band."]}, {"from_charge": "0", "to_charge": "+1", "above_valence_edge_in_hse06_ev": 2.37, "below_conduction_edge_in_hse06_ev": 2.91}, {"from_charge": "0", "to_charge": "−1", "above_valence_edge_in_hse06_ev": 4.22, "below_conduction_edge_in_hse06_ev": 1.06}, {"from_charge": "−1", "to_charge": "0", "above_valence_edge_in_hse06_ev": 2.11, "below_conduction_edge_in_hse06_ev": 3.17}], "u_by_charge_in_hse06_ev": {"+2": -0.28, "+1": 2.58, "0": -0.71}, "states_in_hse06": [{"charge": "+3", "unpaired_electrons": 0, "carriers": "on or beside the defect", "lowest_of_the_charges_tried_at_fermi_levels": "below 1.39 eV", "formation_energy_in_r2scan_ev": -0.78, "correction_included_in_hse06_ev": 1.53, "bonds_of_the_added_Au": "O at 1.96, O at 1.98, O at 2.01, O at 2.06 Å", "unpaired_electrons_tried_in_either_method": [0, 2], "starts": {"HSE06": 1, "r²SCAN": 18}, "largest_force_ev_per_angstrom": 0.026, "relaxed_positions_of_atoms_that_moved_over_0.15_angstrom": {"O6": [8.67, 8.29, 9.35], "O7": [6.09, 10.75, 7.54], "O9": [9.99, 6.29, 0.58], "O14": [6.0, 5.52, 4.14], "O22": [10.19, 2.71, 4.51], "O25": [4.38, 1.07, 6.51], "O26": [2.61, 5.61, 0.45], "O32": [5.84, 7.98, 3.44], "O36": [8.38, 5.97, 2.87], "O51": [3.25, 8.28, 10.4], "O61": [2.48, 10.73, 7.36], "O62": [4.39, 3.22, 3.81], "O63": [8.63, 10.86, 10.06], "O68": [7.38, 2.94, 3.23], "Zr75": [7.76, 9.29, 0.48], "Zr76": [7.24, 0.43, 9.27], "Zr84": [6.07, 3.54, 4.77], "Zr88": [3.69, 4.09, 2.21], "Zr91": [5.15, 7.81, 9.84], "Zr94": [6.99, 7.87, 5.18], "Zr103": [9.0, 4.2, 3.65], "Zr104": [6.6, 3.3, 10.77], "Au109": [7.3, 9.28, 8.19]}}, {"charge": "+2", "unpaired_electrons": 1, "carriers": "on or beside the defect", "formation_energy_in_r2scan_ev": 0.04, "correction_included_in_hse06_ev": 0.88, "bonds_of_the_added_Au": "O at 2.00, O at 2.08, O at 2.31, O at 2.33 Å", "atoms_with_most_spin": [{"atom": "Au109", "spin": 0.48}, {"atom": "O7", "spin": 0.21, "from_the_added_atom_angstrom": 2.3, "bonds": "Zr at 2.15, Zr at 2.17, Zr at 2.27, Au at 2.33 Å"}, {"atom": "O6", "spin": 0.14, "from_the_added_atom_angstrom": 2.3, "bonds": "Zr at 2.06, Zr at 2.20, Zr at 2.21, Au at 2.31 Å"}], "unpaired_electrons_tried_in_either_method": [1], "starts": {"HSE06": 2, "r²SCAN": 16}, "largest_force_ev_per_angstrom": 0.024, "relaxed_positions_of_atoms_that_moved_over_0.15_angstrom": {"O6": [8.85, 8.22, 9.58], "O7": [5.97, 10.96, 7.5], "O9": [10.0, 6.25, 0.61], "O14": [5.98, 5.49, 4.14], "O22": [10.18, 2.71, 4.53], "O25": [4.32, 1.17, 6.44], "O26": [2.61, 5.6, 0.44], "O32": [5.83, 7.96, 3.45], "O36": [8.37, 5.94, 2.87], "O51": [3.26, 8.29, 10.4], "O61": [2.5, 10.76, 7.38], "O62": [4.38, 3.2, 3.81], "O65": [3.86, 6.08, 2.68], "O68": [7.38, 2.93, 3.24], "Zr76": [7.2, 0.34, 9.21], "Zr84": [6.06, 3.52, 4.78], "Zr88": [3.7, 4.08, 2.21], "Zr94": [6.99, 7.88, 5.18], "Zr103": [8.99, 4.18, 3.65], "Au109": [7.3, 9.17, 8.15]}}, {"charge": "+1", "unpaired_electrons": 0, "carriers": "on or beside the defect", "lowest_of_the_charges_tried_at_fermi_levels": "above 1.39 eV and below 3.47 eV", "formation_energy_in_r2scan_ev": 0.5, "correction_included_in_hse06_ev": 0.4, "bonds_of_the_added_Au": "O at 1.99, O at 2.09, Zr at 2.83 Å", "other_minima": [{"uncorrected_energy_over_this_in_hse06_ev": 0.15, "unpaired_electrons": 0}], "unpaired_electrons_tried_in_either_method": [0, 2], "starts": {"HSE06": 2, "r²SCAN": 16}, "largest_force_ev_per_angstrom": 0.012, "relaxed_positions_of_atoms_that_moved_over_0.15_angstrom": {"O7": [5.71, 11.39, 7.44], "Au109": [7.31, 9.08, 8.12]}}, {"charge": "0", "unpaired_electrons": 1, "carriers": "on or beside the defect", "formation_energy_in_r2scan_ev": 3.43, "bonds_of_the_added_Au": "O at 2.15, Zr at 2.78, Zr at 3.06 Å", "atoms_with_most_spin": [{"atom": "Au109", "spin": 0.36}, {"atom": "Zr91", "spin": 0.11, "from_the_added_atom_angstrom": 2.8, "bonds": "O at 2.00, O at 2.06, O at 2.11, O at 2.16, O at 2.18, O at 2.21, Au at 2.78 Å"}, {"atom": "O66", "spin": 0.11, "from_the_added_atom_angstrom": 2.6, "bonds": "Zr at 2.11, Zr at 2.15, Zr at 2.18 Å"}, {"atom": "O46", "spin": 0.1, "from_the_added_atom_angstrom": 2.1, "bonds": "Zr at 2.06, Zr at 2.11, Zr at 2.13, Au at 2.15 Å"}], "unpaired_electrons_tried_in_either_method": [1], "starts": {"HSE06": 1, "r²SCAN": 13}, "largest_force_ev_per_angstrom": 0.027, "relaxed_positions_of_atoms_that_moved_over_0.15_angstrom": {"O23": [7.65, 6.53, 6.5], "O40": [6.78, 6.41, 9.55], "O46": [8.02, 9.47, 6.18], "O66": [6.22, 9.75, 10.18], "Au109": [7.22, 8.73, 8.03]}}, {"charge": "−1", "unpaired_electrons": 0, "carriers": "on or beside the defect", "lowest_of_the_charges_tried_at_fermi_levels": "above 3.47 eV", "formation_energy_in_r2scan_ev": 5.73, "correction_included_in_hse06_ev": -0.25, "bonds_of_the_added_Au": "O at 2.27, Zr at 2.67, Zr at 2.73, Zr at 3.02 Å", "unpaired_electrons_tried_in_either_method": [0], "starts": {"HSE06": 1, "r²SCAN": 12}, "largest_force_ev_per_angstrom": 0.018, "relaxed_positions_of_atoms_that_moved_over_0.15_angstrom": {"O12": [8.23, 4.07, 5.62], "O22": [10.18, 2.71, 4.51], "O23": [7.6, 6.35, 6.26], "O40": [6.76, 6.28, 9.72], "O46": [8.04, 9.52, 6.14], "O53": [7.65, 7.38, 1.15], "O55": [4.09, 8.79, 8.11], "O66": [6.23, 9.75, 10.18], "O67": [5.02, 6.68, 6.22], "Au109": [7.0, 8.55, 7.91]}}]}